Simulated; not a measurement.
{"formula": "Fr2PoSe2", "space_group": "Cmc2_1", "property": "electric field gradients and quadrupole couplings", "method": {"name": "r²SCAN+rVV10", "program": "dft", "known_error": "In our tests on 74 crystals, 83 quadrupole couplings of various elements lay typically 10% from the measured ones, and within 25% four times in five, though small ones can be far off."}, "notes": ["The gradients are for atoms at rest. Vzz is the tensor's principal value of largest size. A site's number counts its element's sites in the structure's order.", "Spin–orbit coupling is left out, which can move the gradients at and beside Po. In our tests it moved some heavy elements' by next to nothing, and Bi's in Bi₂Se₃ by over half.", "We haven't compared a gradient at Fr1, Fr2 and Po with measurement, so the known error doesn't cover it.", "The remaining notes are on the crystal's structure and ground state.", "Nearly all the compounds of Fr and Po from which the hull is built are copies of like elements' compounds, so a missing competing phase is likelier than usual.", "Without spin–orbit coupling, the gap in r²SCAN+rVV10 of a compound of Pb, Bi or Po can be far wider than the real one, as it is in PbTe and Bi₂Te₃.", "With spin–orbit coupling a gap in r²SCAN+rVV10 is usually too narrow, so it needn't be nearer the real one than the gap without."], "caution": "Some of these results are doubtful; see the notes after them.", "values": {"sites": {"Fr1": {"Vzz_1e21_V_per_m2": 15.5, "asymmetry": 0.4, "Vzz_axis": "towards a neighbouring Fr"}, "Fr2": {"Vzz_1e21_V_per_m2": -8.27, "asymmetry": 0.82, "Vzz_axis": "at 38° to its shortest bond (to Se)"}, "Po": {"Vzz_1e21_V_per_m2": -227, "asymmetry": 0.1}, "Se1": {"Vzz_1e21_V_per_m2": 27.9, "asymmetry": 0.88}, "Se2": {"Vzz_1e21_V_per_m2": 43.8, "asymmetry": 0.26}}}, "structure": {"cell": {"a": 5.229, "b": 22.118, "c": 7.517}, "sites": [["Fr", "4a", 0, 0.0243, 0], ["Fr", "4a", 0, 0.2015, 0.2561], ["Po", "4a", 0, 0.3756, 0.1453], ["Se", "4a", 0, 0.1656, 0.742], ["Se", "4a", 0, 0.4194, 0.8124]], "relaxed_in": "r²SCAN+rVV10", "starting_structure": "a guess, made by putting other elements into another crystal's structure, with its cell estimated from like compounds, by learned potentials and a fit to DFT's volumes"}, "ground_state": {"method": "r²SCAN+rVV10", "program": "dft", "energy_above_hull_meV_per_atom": 16, "magnetic_order": "none"}, "notes_on_the_results": {"notes": ["Where the asymmetry is near 1, Vzz's sign and axis say little."]}, "run_times": {"this_property": ["r²SCAN+rVV10 single point with electric field gradients (10 atoms, 135 k-points): 73 s on 4 vCPUs (Intel Xeon)."]}}